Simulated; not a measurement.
{"formula": "CrC6O6", "space_group": "Pnma", "property": "relaxed structure and ground state", "method": {"name": "r²SCAN+D3", "program": "dft", "in_general": "The crystal is relaxed with density functional theory in a plane-wave PAW code, using r²SCAN+D3, with spin. That is r²SCAN, a meta-GGA functional, with the D3(BJ) correction for dispersion forces. DFT starts from a learned potential's guess (PET-MAD or PET-OMat) where that lies near the starting structure, and from the starting structure too where the guess goes far. A few collinear magnetic orders are tried wherever a moment survives, and the relaxation keeps the starting symmetry unless such an order lowers it. All this is at 0 K, for perfectly ordered crystals, without zero-point energy, spin–orbit coupling or a Hubbard U. D3 adds an attraction between pairs of atoms, whose strength goes by their elements and their numbers of neighbours. It is used with Becke–Johnson damping and without its three-body term. D4 has one, but its pair terms differ too, since they depend on charges and have other fitted numbers. In the binding between layers, chains or molecules, that difference outweighed the triples in about half of 38 crystals that we compared. For some elements the pairs' strength can change abruptly with the number of neighbours, which put steps of up to 75 meV per atom in the energies of their measured crystals as we scaled the cells. Such steps turned up with Cr, Mn, Fe, Co, Ni, Ge, Mo, Tc, Ru, Pd, In, Sn, W, Re, Tl and Pb, though seldom with some of them."}, "notes": ["The dispersion term of r²SCAN+D3 can change abruptly with an atom's number of neighbours. As we scaled measured crystals' cells, this put steps of up to 53 meV per atom in the energies of some with Cr. We didn't check this crystal or its elements' references for such a step. One could make its cell and energy wrong."], "caution": "Some of these results are doubtful; see the notes after them.", "values": {"volume_Å3_per_atom": 14.48, "density_g_per_cm3": 1.94, "formation_energy_eV_per_atom": -0.767, "band_gap_eV": 3.81, "least_direct_gap_eV": 3.81, "magnetic_order": "none"}, "structure": {"cell": {"a": 11.353, "b": 10.815, "c": 6.135}, "sites": [["Cr", "4c", 0.1283, 0.25, 0.0582], ["C", "4c", 0.0387, 0.25, 0.7983], ["C", "4c", 0.2194, 0.25, 0.3158], ["C", "8d", 0.0284, 0.1271, 0.1763], ["C", "8d", 0.226, 0.1249, 0.9393], ["O", "4c", 0.2747, 0.25, 0.4719], ["O", "4c", 0.4855, 0.25, 0.86], ["O", "8d", 0.0329, 0.5533, 0.7537], ["O", "8d", 0.2166, 0.5485, 0.3671]], "relaxed_in": "r²SCAN+D3", "starting_structure": "a calculated one from the Materials Project", "before_relaxation": {"space_group": "Pnma", "cell": {"a": 11.506, "b": 10.864, "c": 6.204}, "sites": [["Cr", "4c", 0.1278, 0.25, 0.0609], ["C", "4c", 0.0393, 0.25, 0.804], ["C", "4c", 0.2177, 0.25, 0.3158], ["C", "8d", 0.0295, 0.1273, 0.1773], ["C", "8d", 0.224, 0.1256, 0.9426], ["O", "4c", 0.2726, 0.25, 0.4712], ["O", "4c", 0.4864, 0.25, 0.8535], ["O", "8d", 0.0311, 0.5528, 0.7538], ["O", "8d", 0.2192, 0.5491, 0.3697]]}}, "notes_on_the_results": {"notes": ["Relaxed CrC₆O₆: space group Pnma, 52 atoms in the primitive cell, 14.48 Å³ per atom, 1.94 g/cm³", "Neighbours: Cr has 6 C (4 at 1.89 and 2 at 1.90 Å) [CrC₆ octahedron]. C1, C2, C3 and C4 have 1 O at 1.14 Å and 1 Cr at 1.89 to 1.90 Å (O–C–Cr 179 to 180°). O1, O2, O3 and O4 have 1 C at 1.14 Å.", "The strongest bonds, judged by their lengths, form separate CrC₆O₆ groups, and the shortest contact between those is C–O at 3.09 Å.", "DFT ends in this structure both from the starting structure and from a learned potential's guess.", "Formation energy: −0.767 eV per atom, from antiferromagnetic bcc Cr (space group Im-3m), graphite (space group P6_3/mmc) and O₂ molecules.", "D3's coefficients for Cr aren't steady in this crystal. As its lengths go from 85% to 102%, their change moves D3's energy by 8.5 meV per atom, by the program s-dftd3. In our tests of HSE06+D3, crystals in which it moved by over 8 meV per atom typically came out 2% larger in volume than in r²SCAN+rVV10, and others 3% smaller. So this cell and its energy may be false.", "Magnetism: no moments survive from a start with parallel spins.", "Band gap (r²SCAN+D3): 3.81 eV, direct, at the zone-boundary point k = (0, 0.5, 0). The conduction bands are as low at Γ, to within 0.01 eV. Here k is in the reciprocal axes of the conventional cell."], "on_the_method": {"caveats": ["D3's coefficients for Cr aren't steady in this crystal. As its lengths go from 85% to 102%, their change moves D3's energy by 8.5 meV per atom, by the program s-dftd3. In our tests of HSE06+D3, crystals in which it moved by over 8 meV per atom typically came out 2% larger in volume than in r²SCAN+rVV10, and others 3% smaller. So this cell and its energy may be false.", "D3's coefficients change steeply with this crystal's size, which may have given it a false cell, energy, modulus or magnetic order."]}}, "run_times": {"this_calculation": ["The learned potential PET-OMat, first guess at the structure, which DFT may not use (52 atoms): 15 s on 4 vCPUs (AMD EPYC).", "r²SCAN+D3 single point, 2 runs (52 atoms, spin-polarised): 13 s (12 k-points) and 33 s (16 k-points) on 16 vCPUs.", "r²SCAN+D3 relaxation, 5 runs (52 atoms): from 8 s (16 k-points, 2 steps) to 26 s (12 k-points, 8 steps) on 16 vCPUs (AMD EPYC), summing to 68 s.", "r²SCAN+D3 single point with band energies, 2 runs (52 atoms, 16 k-points): 20 s (bands at 16 k-points) and 81 s (bands at 48 k-points) on 16 vCPUs (AMD EPYC).", "s-dftd3, D3 dispersion energies at several volumes (52 atoms): 1 s on 4 vCPUs (Intel Xeon).", "Together these used 58 vCPU-minutes."]}}